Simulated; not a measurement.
{"property": "energy of a planar fault", "host": "AlN", "host_structure": "zinc-blende", "fault": "extrinsic stacking fault on (1 1 1)", "series": ["The extrinsic stacking fault on (1 1 1) in zinc-blende crystals", "Planar faults in zinc-blende AlN"], "definition": "The energy is the excess over the perfect crystal, for each unit of the fault's area. A negative energy means that the faulted crystal lies below the perfect one.", "method": "r²SCAN, with plane waves and PAW, in a periodic cell of 38 atoms with no vacuum, and one fault in its 48 Å. The stacking defines the structure, so none was searched for. The atoms and the cell relaxed along the normal, keeping the threefold symmetry. The plane waves faded out smoothly about a cutoff of 510 eV, with Gaussian smearing of 0.01 eV, and energies are taken to zero width. It was relaxed on 9×9×1 k-points, and its energy is on 15×15×1. The DFT code's search for lower electronic states ran on each final structure, and included magnetic ones. HSE06, PBEsol and LDA repeated it as single points on r²SCAN's structures, at 480, 480 and 480 eV. The structures were scaled by 1.002 for PBEsol and 0.994 for LDA, which brings the pure host to that functional's own volume. HSE06 took the coarser mesh, and its energies add r²SCAN's change from that to the finer one. TASK gave band edges alone. There is no spin–orbit coupling, and no vibration or temperature. Neighbours are listed out to 2.31 Å, or to 1.22 times the nearest one's distance if that is more.", "known_errors": "Against measured intrinsic, I2 and single Shockley faults in 20 semiconductors, the median error was 10% (6 mJ/m²) in r²SCAN, 11% in HSE06, 18% in PBEsol and 29% in LDA. r²SCAN missed by a factor of 1.7 to 4.6 in ZnO, where it was low, and in GaN, InN, BeO, ZnS and ZnSe, where it was high. Other stackings' energies weren't checked. Cells half as long again moved 14 faults' energies by 1.2 mJ/m² (0.5%) on average, and at most by 9 (2.5%).", "fault_energy_mJ_per_m2": {"r2SCAN": -168, "HSE06": -184, "PBEsol": -154, "LDA": -159}, "agreement": "The methods agree on the sign. They span 30, or 18% of their mean size.", "band_edges": {"about": "These are one-electron levels of the repeated cell, with no exciton. Each shift is from the perfect crystal's edge, aligned by the atoms' potentials midway between faults, and a narrowing over the gap means that the bands overlap. r²SCAN looked for the edges at the crystal's valleys and along lines of the plane's zone, and the other functionals took its best k-points, which are in the cell's first two reciprocal vectors. A share is a level's within 5 Å of a fault's middle, where 21% of the atoms lie. A level that the fault binds weakly or repels depends on the faults' spacing, and on the field that their steps of potential leave between them. A shift away from the gap comes from the repetition, and a lone fault has none. Against 12 measured falls of an exciton's energy at stacking faults, HSE06's narrowing had a median error of 23% (0.03 eV). It was within 15% for six of seven faults in 4H-SiC and 78% too large for the (4,1) fault, and 31 to 52% too small in GaN, ZnO and GaAs. Other boundaries' levels weren't checked. Cells half as long again moved five narrowings by 0.02 eV (14%) on average, and more than doubled 3C-SiC's, which is polar.", "HSE06": {"perfect_gap_eV": 4.544, "narrowing_eV": 0.128, "last_filled_level": {"shift_eV": 0.125, "share_near_a_fault": 0.16, "k_in_the_plane": [0.0, 0.0]}, "first_empty_level": {"shift_eV": -0.003, "share_near_a_fault": 0.04, "k_in_the_plane": [0.5, 0.0]}}, "r2SCAN": {"perfect_gap_eV": 3.943, "narrowing_eV": 0.134, "last_filled_level": {"shift_eV": 0.128, "share_near_a_fault": 0.16, "k_in_the_plane": [0.0, 0.0]}, "first_empty_level": {"shift_eV": -0.007, "share_near_a_fault": 0.04, "k_in_the_plane": [0.5, 0.0]}}, "TASK": {"perfect_gap_eV": 4.663, "narrowing_eV": 0.162, "last_filled_level": {"shift_eV": 0.149, "share_near_a_fault": 0.16, "k_in_the_plane": [0.0, 0.0]}, "first_empty_level": {"shift_eV": -0.013, "share_near_a_fault": 0.04, "k_in_the_plane": [0.5, 0.0]}}, "agreement_on_the_narrowing": "The methods agree on the sign. They span 0.034, or 24% of their mean size."}, "rise_in_an_electron's_potential_energy_across_the_fault_towards_the_cation_face_eV": {"r2SCAN": 0.498, "HSE06": 0.496, "PBEsol": 0.476, "LDA": 0.485}, "at_the_fault_r2SCAN": {"energy_for_each_cell_of_the_plane_meV": -86.6, "area_of_that_cell_ang2": 8.27, "on_the_coarser_mesh_mJ_per_m2": -168, "expansion_along_the_normal_ang": -0.044, "before_relaxing_mJ_per_m2": -160, "layers_by_cubic_or_hexagonal_stacking": "cccccccchchcccccccc", "nearest_inequivalent_atoms": [{"element": "N", "height_ang": -4.08, "stacking": "cubic", "neighbours_ang": "4 Al at 1.893", "bader_charge_e": -2.5}, {"element": "Al", "height_ang": -3.46, "stacking": "hexagonal", "neighbours_ang": "1 N at 1.884, 3 N at 1.892", "bader_charge_e": 2.5}, {"element": "N", "height_ang": -1.57, "stacking": "hexagonal", "neighbours_ang": "4 Al at 1.887", "bader_charge_e": -2.5}, {"element": "Al", "height_ang": -0.95, "stacking": "cubic", "neighbours_ang": "3 N at 1.888, 1 N at 1.894", "bader_charge_e": 2.5}, {"element": "N", "height_ang": 0.94, "stacking": "cubic", "neighbours_ang": "4 Al at 1.893", "bader_charge_e": -2.5}, {"element": "Al", "height_ang": 1.57, "stacking": "hexagonal", "neighbours_ang": "1 N at 1.884, 3 N at 1.892", "bader_charge_e": 2.5}, {"element": "N", "height_ang": 3.46, "stacking": "hexagonal", "neighbours_ang": "4 Al at 1.887", "bader_charge_e": -2.5}, {"element": "Al", "height_ang": 4.07, "stacking": "cubic", "neighbours_ang": "3 N at 1.888, 1 N at 1.894", "bader_charge_e": 2.5}]}, "perfect_crystal_r2SCAN": {"space_group": "F-43m (216)", "unstrained_cell_to_which_the_indices_refer": {"a_ang": 4.37, "b_ang": 4.37, "c_ang": 4.37, "alpha": 90.0, "beta": 90.0, "gamma": 90.0}, "bulk_modulus_at_fixed_shape_and_sites_GPa": 210, "unstrained_gap_eV": 3.94, "atoms": [{"element": "N", "neighbours_ang": "4 Al at 1.892", "bader_charge_e": -2.49}, {"element": "Al", "neighbours_ang": "4 N at 1.892", "bader_charge_e": 2.49}]}, "structure_r2SCAN": {"space_group": "P3m1 (156)", "cell_ang": [[3.09, 0.0, 0.0], [1.545, 2.676, 0.0], [0.0, 0.0, 47.895]], "atoms_ang": ["Al 0.000 0.000 0.021", "N 0.000 0.000 1.915", "Al 3.090 1.784 2.544", "N 3.090 1.784 4.438", "Al 1.545 0.892 5.066", "N 1.545 0.892 6.960", "Al 0.000 0.000 7.589", "N 0.000 0.000 9.483", "Al 3.090 1.784 10.112", "N 3.090 1.784 12.006", "Al 1.545 0.892 12.635", "N 1.545 0.892 14.529", "Al 0.000 0.000 15.157", "N 0.000 0.000 17.051", "Al 3.090 1.784 17.680", "N 3.090 1.784 19.574", "Al 1.545 0.892 20.203", "N 1.545 0.892 22.087", "Al 3.090 1.784 22.706", "N 3.090 1.784 24.600", "Al 0.000 0.000 25.229", "N 0.000 0.000 27.114", "Al 3.090 1.784 27.733", "N 3.090 1.784 29.627", "Al 1.545 0.892 30.256", "N 1.545 0.892 32.150", "Al 0.000 0.000 32.779", "N 0.000 0.000 34.673", "Al 3.090 1.784 35.302", "N 3.090 1.784 37.196", "Al 1.545 0.892 37.825", "N 1.545 0.892 39.719", "Al 0.000 0.000 40.347", "N 0.000 0.000 42.241", "Al 3.090 1.784 42.870", "N 3.090 1.784 44.764", "Al 1.545 0.892 45.393", "N 1.545 0.892 47.287"]}, "run_times": ["r²SCAN relaxation of the perfect crystal, in the DFT code (2 atoms): 7 s on 8 vCPUs (AMD EPYC).", "r²SCAN relaxation of a fault, with single points of it and of the perfect crystal, in the DFT code (38 atoms): 88 s on 16 vCPUs (AMD EPYC).", "HSE06 single points on r²SCAN's structures, in the DFT code (38 atoms): 370 s on 16 vCPUs (AMD EPYC).", "PBEsol search for the perfect crystal's volume, in the DFT code (2 atoms): 5 s on 8 vCPUs (Intel Xeon).", "PBEsol single points on r²SCAN's structures, in the DFT code (38 atoms): 87 s on 16 vCPUs (AMD EPYC 9755).", "LDA search for the perfect crystal's volume, in the DFT code (2 atoms): 5 s on 8 vCPUs (Intel Xeon).", "LDA single points on r²SCAN's structures, in the DFT code (38 atoms): 61 s on 16 vCPUs (Intel Xeon).", "TASK single points on r²SCAN's structures, in the DFT code (38 atoms): 156 s on 16 vCPUs (AMD EPYC 9755)."]}